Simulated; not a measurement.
{"formula": "C3H7BaN3O3S3", "space_group": "P2_1/c", "property": "spin–orbit splittings at the band edges", "method": {"name": "r²SCAN with spin–orbit coupling", "program": "dft", "known_error": "In our tests on 11 semiconductors with no atom heavier than tellurium, r²SCAN's split-off energies were typically 5% under the measured ones (in Carrier and Wei, arXiv:cond-mat/0403409), while its gaps are usually too narrow, and its spin splittings have had only one test against measurement (Sakano et al., arXiv:1205.3005)."}, "notes": ["The bands, and so the gap, were made self-consistent with spin–orbit coupling, with no atom moved.", "The crystal has an inversion, which with time reversal keeps every level twofold, so no band's spins are split.", "Coordinates of k are in the reciprocal axes of the conventional cell.", "The remaining notes are on the crystal's structure and ground state.", "The gap in r²SCAN+rVV10 is typically 20 to 30% too narrow, by our tests."], "structure": {"cell": {"a": 8.494, "b": 17.15, "c": 6.726, "beta": 93.37}, "sites": [["Ba", "4e", 0.0719, 0.1505, 0.4822], ["C", "4e", 0.2786, 0.5615, 0.8423], ["C", "4e", 0.4281, 0.6419, 0.0512], ["C", "4e", 0.4468, 0.0797, 0.6983], ["O", "4e", 0.0832, 0.7211, 0.6867], ["O", "4e", 0.1135, 0.6241, 0.3792], ["O", "4e", 0.2112, 0.2089, 0.1285], ["N", "4e", 0.2844, 0.6127, 0.9901], ["N", "4e", 0.4121, 0.5451, 0.7474], ["N", "4e", 0.4361, 0.1259, 0.5384], ["H", "4e", 0.0944, 0.6839, 0.5757], ["H", "4e", 0.1192, 0.5742, 0.4494], ["H", "4e", 0.1913, 0.7392, 0.72], ["H", "4e", 0.2215, 0.6355, 0.3419], ["H", "4e", 0.2161, 0.1668, 0.0313], ["H", "4e", 0.3245, 0.2148, 0.1719], ["H", "4e", 0.4024, 0.5086, 0.6265], ["S", "4e", 0.1072, 0.517, 0.7623], ["S", "4e", 0.2913, 0.0603, 0.8383], ["S", "4e", 0.4336, 0.7022, 0.2538]], "relaxed_in": "r²SCAN+rVV10", "starting_structure": "a measured one from the Crystallography Open Database"}, "values": {"r²SCAN_gap_without_the_coupling_eV": 2.89, "r²SCAN_gap_with_the_coupling_eV": 2.89, "valence_top_at": "Γ", "conduction_bottom_at": "near k = (0.5, 0, −0.21)", "valence_spin_splitting_meV": 0, "valence_spin_splitting_coefficient_α_eV_Å": 0, "conduction_spin_splitting_meV": 0, "conduction_spin_splitting_coefficient_α_eV_Å": 0}, "ground_state": {"method": "r²SCAN+rVV10", "program": "dft", "energy_above_hull_meV_per_atom": 86, "magnetic_order": "none"}, "notes_on_the_results": {"notes": ["Without the coupling, neither edge is a threefold level that lies clear of the other bands, so no split-off energy is given."]}, "run_times": {"this_property": ["r²SCAN single point, 2 runs (80 atoms): 10 s (12 k-points) and 25 s (48 k-points) on 16 vCPUs (AMD EPYC).", "r²SCAN single point with band energies, 3 runs (80 atoms, 12 k-points): from 15 s (bands at 10 k-points) to 26 s (bands at 35 k-points) on 16 vCPUs (AMD EPYC), summing to 60 s.", "r²SCAN+SOC single point with band energies (80 atoms, 12 k-points, with a search for the band edges over many further k-points): 57 s on 16 vCPUs (AMD EPYC).", "Together these used 41 vCPU-minutes."]}}